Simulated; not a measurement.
{"subject": "Diffusion of one Co adatom on Ru(0001) with Ga in a quarter of its top layer", "series": ["Adatoms on Ru(0001) with Ga in a quarter of its top layer, in which the adatom changes", "Co adatoms on Ru(0001), with a solute in a quarter of its top layer, in which the solute changes"], "substrate": "The cell has Ga₄Ru₆₀ and one adatom, in 10.76 × 10.76 Å at 60°, and is 21.9 Å high. It was cut from the hcp crystal (a = 2.691 Å in PBEsol, and r²SCAN+rVV10's c/a of 1.577), with close-packed rows along x, and its lowest 32 atoms are held. The added element's arrangement is a chosen model, p(2×2), and wasn't compared with others, such as mixed, clustered or misfitted ones. The clean slab was relaxed in each semilocal method, also from one random shake, which found nothing lower by over 0.02 eV. No other reconstruction was tried, whatever the real face does.", "method": {"PBEsol": "Plane-wave PAW in the DFT code, with a cutoff of 420 eV (the middle of a smooth one), 3 × 3 k-points centred on Γ, Gaussian smearing of 0.15 eV extrapolated to zero, and a dipole correction. Spin is collinear, with a free moment. Each site and saddle is converged to 0.03 eV/Å on DFT's own forces, and each saddle's DFT curvature along its path is negative or nearly zero, unless a doubt says otherwise. Forces had an SCF tolerance of 1e-6 eV an atom, which is looser than the default. Each energy had the default, and the program's search for lower electronic states. In a magnetic slab that search keeps the order of the slab's moments.", "r²SCAN+rVV10": "Converged in the same way at its own lattice constant (+0.2%), with a cutoff of 510 eV. PBEsol's points didn't give its barriers, so it had a search of its own, from those paths.", "RPBE": "Converged in the same way at its own lattice constant (+1.6%), with a cutoff of 420 eV. Its points began at PBEsol's, and it had no search of its own for other sites or paths.", "search": "The learned potential PET-OMat-S v1.0.0, corrected to this case's 16 PBEsol points, proposed the structures. From 9 unlike places it found 3 sites and traced 2 paths between sites, and 5 exchanges with one surface atom, of which DFT followed the lowest if it came within about 0.6 eV of the hops. Every energy here is DFT's, but which sites a saddle joins, and the stability of each point in other directions, rest on that corrected potential. An exchange that DFT didn't follow can still end far below the adatom's lowest site.", "left_out": "The energies have no zero-point or thermal part, and no spin–orbit coupling. The cell is neutral, and the surface has no defects but those named."}, "known_errors": ["No measurement on a strained, capped, alloyed or partly covered metal was compared. Against 87 measured barriers on flat faces, mostly of metals, r²SCAN+rVV10's median error is 26% (0.08 eV), more often too high than too low, which misses our mark of 20%. Between cases that share an adatom or a substrate and differ by over 0.1 eV, it has the right order in 169 of 186 pairs, with a mean error of 47% of the mean difference. The measurements have errors too, and those of different laboratories sometimes differ severalfold. On the 67 that all three have, the median errors are 25% in r²SCAN+rVV10, 26% in PBEsol and 19% in RPBE.", "Against 26 measured adsorption energies of metal atoms, nearly all on metals, r²SCAN+rVV10's median error is 26% (0.53 eV; always guessing the measured median gives 15%), and it binds too strongly in 21. That misses our mark of 10%.", "A harder search from other starts, begun on another potential, was made for 24 random cases of this sort. It changed none of 31 barriers by over 0.03 eV, and 2 more had a value in only one of the searches. Rearranged structures are only met by chance, and it met one over 0.1 eV below the usual search's lowest in 1 of those cases. In one its lowest site was 1.6 eV (20%) higher.", "In 15 random cases on flat metals, two more layers with a finer k-mesh and more vacuum changed barriers by a mean of 0.01 eV (2% of their mean size) and at most 0.03 eV, and adsorption energies by a mean of 0.04 eV (1% or less of their mean size) and at most 0.14 eV. In 1 case the larger cell gave no barrier. In one more the two cells' lowest sites were unlike structures, 2.8 eV apart.", "In 11 random cases on flat metals, a wider cell changed barriers by a mean of 0.01 eV (3% of their mean size) and at most 0.07 eV, and adsorption energies by a mean of 0.04 eV (1% of their mean size) and at most 0.11 eV. In one more the two cells' lowest sites were unlike structures, 1.1 eV apart."], "meanings": "An adsorption energy is from the clean slab and the free atom, and is negative where the atom binds. A barrier for hopping is the highest saddle on the lowest route that was found from the adatom's lowest site to a copy of it, less that site's energy. A structure counts as rearranged, and not as a site, if an atom of the slab has left its place, or if the adatom lies over 2 Å below where it would touch the slab from above (by covalent radii).", "doubts": ["Some of these results are doubtful; see the notes after them."], "energies_eV": {"barrier for hopping, in the easiest direction": {"PBEsol": 0.63, "r²SCAN+rVV10": 0.381, "RPBE": 0.542}, "adsorption energy": {"PBEsol": -4.632, "r²SCAN+rVV10": -3.729, "RPBE": -3.381}}, "agreement_between_methods": ["The barrier for hopping spans 0.249 eV among these 3 methods, or 48% of their mean size.", "The adsorption energy spans 1.251 eV among these 3 methods, or 32% of their mean size.", "They agree on the sign of each energy that more than one of them gives."], "rates_per_second": {"about": "At 25, 100, 250 and 400 °C, for crossing one copy of that saddle from the site that its barrier counts from, by transition-state theory with no tunnelling or recrossing. Every method takes PBEsol's prefactors, which treat the adatom alone, on a held slab, as a quantum harmonic oscillator. The prefactors haven't been checked against measurements, and an error of 0.1 eV in a barrier changes a rate 49-fold at 25 °C and 5.6-fold at 400 °C.", "hopping, in the easiest direction": {"prefactor": "3.2e12, 3.2e12, 3.2e12, 3.2e12 (from vibrations of 4.1, 4.1 and 6.5 THz at the site, and 5.0 and 6.8 THz across the saddle)", "PBEsol": "7.3e1, 1.0e4, 2.8e6, 6.2e7", "r²SCAN+rVV10": "1.2e6, 2.3e7, 6.9e8, 4.5e9", "RPBE": "2.2e3, 1.5e5, 1.9e7, 2.8e8", "fastest_over_slowest": "1.6e4, 2.3e3, 2.5e2, 73"}}, "routes_in_PBEsol": {"barrier for hopping, in the easiest direction": "Routes of this height span the whole plane. On the corrected potential one of them has 2 moves, of 2.7 and 2.7 Å, and advances by (2.7, -4.7) Å."}, "sites_and_saddles_in_PBEsol": {"lowest site": {"place": "an hcp hollow (above an atom of the second layer)", "nearest_neighbours_A": "3 Ru at 2.32", "height_over_the_clean_slab's_outermost_atom_A": 1.41, "most_displaced_atom_of_the_slab": "Ru, by 0.13 Å", "adatom's_Bader_charge_e": 0.1, "adatom's_Hirshfeld_moment_muB": 1.65, "cell's_moment_muB": 1.97, "change_in_the_work_function_eV": -0.3, "atoms_around_the_adatom_A": "Co 0.00 0.00 0.00; Ru 1.45 -0.83 -1.61; Ru 0.00 1.67 -1.61; Ru -1.45 -0.84 -1.61; Ga 0.00 -3.12 -1.39; Ga -2.70 1.56 -1.39; Ga 2.70 1.56 -1.39; Ru 0.00 0.00 -3.70"}, "saddle of the hop": {"energy_over_the_lowest_site_eV": 0.63, "place": "a bridge", "nearest_neighbours_A": "1 Ru at 2.21, 1 Ga at 2.31, 1 Ru at 2.63", "height_over_the_clean_slab's_outermost_atom_A": 1.47, "most_displaced_atom_of_the_slab": "Ga, by 0.29 Å", "adatom's_Bader_charge_e": 0.06, "adatom's_Hirshfeld_moment_muB": 1.69, "cell's_moment_muB": 1.87, "change_in_the_work_function_eV": -0.31, "adatom's_rough_share_of_the_motion_along_the_path": 0.93, "atoms_around_the_adatom_A": "Co 0.00 0.00 0.00; Ru -1.36 0.14 -1.73; Ga 1.70 0.16 -1.55; Ru 0.10 -2.05 -1.64; Ru 0.10 2.37 -1.68; Ru -2.63 -2.24 -1.73; Ru 0.09 0.91 -3.79; Ru 2.79 -2.27 -1.72; Ru -2.65 2.53 -1.70; Ru 2.80 2.57 -1.70; Ga -3.91 0.14 -1.43"}, "other site 1": {"energy_over_the_lowest_site_eV": 0.255, "place": "0.4 Å from an hcp hollow (above an atom of the second layer)", "nearest_neighbours_A": "2 Ru at 2.27, 1 Ga at 2.43", "height_over_the_clean_slab's_outermost_atom_A": 1.45, "most_displaced_atom_of_the_slab": "Ru, by 0.17 Å", "adatom's_Bader_charge_e": 0.06, "adatom's_Hirshfeld_moment_muB": 1.61, "cell's_moment_muB": 2.03, "change_in_the_work_function_eV": -0.32, "atoms_around_the_adatom_A": "Co 0.00 0.00 0.00; Ru 0.32 1.53 -1.65; Ru -1.17 -1.04 -1.65; Ga 1.68 -0.97 -1.46; Ru -2.34 1.35 -1.69; Ru 0.36 -3.33 -1.71; Ru 3.06 1.36 -1.71; Ru 0.32 -0.19 -3.76; Ga -1.11 3.75 -1.44; Ga -3.80 -0.92 -1.44"}}, "in_the_other_searches": {"r²SCAN+rVV10": {"lowest site": {"place": "an fcc hollow (above no atom of the second layer)", "nearest_neighbours_A": "3 Ru at 2.47", "size_of_the_adatom's_moment_muB": 2.23}, "saddle of the easiest hop": {"place": "a bridge", "nearest_neighbours_A": "1 Ru at 2.32, 1 Ga at 2.38", "size_of_the_adatom's_moment_muB": 2.11}}}, "clean_surface": {"work_function_eV": {"PBEsol": 4.93, "r²SCAN+rVV10": 4.92, "RPBE": 4.63}, "top_layer's_d_band_centre_from_the_Fermi_level_eV": {"PBEsol": {"Ru": -1.41}}, "largest_Hirshfeld_moment_of_an_atom_muB": {"PBEsol": 0.0, "r²SCAN+rVV10": 0.68, "RPBE": 0.0}}, "free_atom": {"moment_muB": {"PBEsol": 3.0, "r²SCAN+rVV10": 3.0, "RPBE": 3.0}}, "notes_on_the_results": {"doubts": ["The separate search in r²SCAN+rVV10 gave a lower barrier for hopping in the easiest direction. Its saddle isn't quite PBEsol's, so the difference may be a missed path's, and not the functional's.", "The clean slab is magnetic in r²SCAN+rVV10 (up to 0.68 μB on an atom), but not in PBEsol and RPBE. That magnetism may be an error of the functional, which its values then carry."]}, "run_times": ["r²SCAN+rVV10 relaxation of a bulk metal in the DFT code (2 atoms): 12 s on 8 vCPUs (AMD EPYC).", "r²SCAN+rVV10 relaxation of a clean slab (64 atoms): 1,006 s on 16 vCPUs (AMD EPYC).", "PBEsol relaxation of a bulk metal in the DFT code (2 atoms): 8 s on 8 vCPUs (AMD EPYC).", "PBEsol relaxation of a clean slab, 2 runs (64 atoms): 69 to 220 s each on 16 vCPUs (AMD EPYC).", "search for sites and paths on the learned potential PET-OMat-S v1.0.0 (65 atoms): 210 s on 8 vCPUs (AMD EPYC).", "PBEsol single points that steer the search in the DFT code, 5 runs (65 atoms): 14 to 21 s each on one H100.", "search for sites and paths on the learned potential PET-OMat-S v1.0.0, corrected to the DFT points so far, 5 runs (65 atoms): 168 to 243 s each on 8 vCPUs (AMD EPYC, Intel Xeon).", "PBEsol points that settle a minimum, and its search for lower states, in the DFT code, 3 runs (65 atoms): 27 to 31 s each on one H100.", "PBEsol points that settle a saddle, and its search for lower states, in the DFT code (65 atoms): 37 s on one H100.", "PBEsol single point of a clean slab, with the search for lower states, in the DFT code (64 atoms): 327 s on 16 vCPUs (Intel Xeon).", "PBEsol states of a free atom in the DFT code (1 atoms): 26 s on 8 vCPUs (AMD EPYC).", "PBEsol single points for the adatom's vibrations in the DFT code, 2 runs (65 atoms): 29 to 41 s each on one H100.", "r²SCAN+rVV10 single point of a clean slab, with the search for lower states, in the DFT code (64 atoms): 30 s on one H100.", "r²SCAN+rVV10 states of a free atom in the DFT code (1 atoms): 152 s on 8 vCPUs (AMD EPYC).", "r²SCAN+rVV10 points that settle a minimum, and its search for lower states, in the DFT code, 2 runs (65 atoms): 52 to 90 s each on one H100.", "r²SCAN+rVV10 points that settle a saddle, and its search for lower states, in the DFT code (65 atoms): 71 s on one H100.", "r²SCAN+rVV10 single points that steer the search in the DFT code (65 atoms): 49 s on one H100.", "RPBE relaxation of a bulk metal in the DFT code (2 atoms): 8 s on 8 vCPUs (AMD EPYC).", "RPBE relaxation of a clean slab, 2 runs (64 atoms): 55 to 390 s each on 16 vCPUs (AMD EPYC, Intel Xeon).", "RPBE single point of a clean slab, with the search for lower states, in the DFT code (64 atoms): 200 s on 16 vCPUs (AMD EPYC).", "RPBE states of a free atom in the DFT code (1 atoms): 30 s on 8 vCPUs (AMD EPYC).", "RPBE points that settle a minimum, and its search for lower states, in the DFT code, 2 runs (65 atoms): 28 to 49 s each on one H100.", "RPBE points that settle a saddle, and its search for lower states, in the DFT code (65 atoms): 50 s on one H100."]}